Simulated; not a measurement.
{"step": "H in the N vacancy → the vacancy + H on a nearby anion, in a cell of charge +2", "site": "a vacancy of N", "place": "0.8 Å into the GaN from interface 2, the N face, (000-1), of GaN under Al₂SiO₅", "stack": "Al₂SiO₅ on GaN(0001)", "series": ["the reactions of one N vacancy (at N4, a vacancy of N) in a stack of Al₂SiO₅ on GaN(0001), by the reagent"], "model": "The clean cell has 275 atoms and is 11.5 × 11.5 Å in the plane. It repeats 13 Å of GaN and 11 Å of amorphous Al₂SiO₅, with no vacuum. The cell is a periodic stack of 13 Å of GaN(0001), at its own r²SCAN lattice in the plane, and 11 Å of amorphous Al₂SiO₅, of about 2.8 g/cm³. The channel's two faces have 14 Ga–O, 7 N–Al, 5 N–Si, 3 N–H and 1 Ga–H bonds. The film has just enough oxygen to close every shell. The learned potentials NEP89 and PET-MAD melted the film and cooled it over about 110 ps, with restraints that kept the faces' chosen bonds, the layers and a small dipole, and kept it from crystallising. It was chosen from several such quenches for a clean gap and a weak field in the channel, in r²SCAN. r²SCAN made and undid 12 defects in it, to let it settle, and relaxed its atoms and its period. A real interface has many local structures, and this is only one model.", "method": "Plane-wave PAW DFT in our DFT code, with waves that fade out about a cutoff of 510 eV and end at 561, the one k-point (¼, ¼, ¼) and 0.01 eV of Gaussian smearing. A model of springs sketched routes for this step, with its possible partners and the sides from which they meet. A learned potential followed those, and proposed 4 routes. The meta-GGA r²SCAN took a single point at each one's top, and relaxed the ends of each, with all atoms free in a fixed lattice. It ran a climbing-image nudged elastic band of five inner images on 1 of them. The screened hybrid HSE06 then relaxed that route's ends and band again. The values in the double range-separated hybrid HISS are single points on HSE06's structures. A charge's periodic images are removed by this study's own solution of Komsa and Pasquarello's model for layered dielectrics. A band edge is the bulk's in the same functional, lined up by the potential in its layer. Every functional's start, top and end were solved with a search for lower electronic states. This is one step at one site of one model, and another mechanism can be lower. The energies have no vibrations, tunnelling or temperature.", "known_errors": "Against 10 measured activation energies of H₂'s reaction with dangling bonds and of the H's loss, with zero-point terms, HSE06 was 0.35 eV off on average (16% of their size). That missed our marks, but beat predicting no change between like cases. The others' mean misses were: HISS 0.36 eV (17%), r²SCAN 0.39 eV (18%). At the Si and Ge of a channel, its barriers counted from H₂ in the gas were on average 0.33 eV too low (21%), and its energies to free an H atom 0.48 eV too high (18%). Some of the measured barriers count from H₂ dissolved in the oxide, which could move that first error by 0.1 eV (6%) either way. Those are all in Si, SiGe, SiC or SiO₂, and no other material's, passivant's or step's energy was checked. In 162 cases drawn at random, a wider search from another seed found a top over 0.1 eV lower in r²SCAN for 11, by up to 1.05 eV (65% of its barrier). In 124 cases, VASP's r²SCAN barrier on the same structures differed by 0.01 eV on average (0.9%).", "notes": ["In HSE06 and r²SCAN an atom over 5 Å away moves by over 0.4 Å between the ends, so the energies may include a change in the stack itself."], "conventions": "The reaction energy is the end's less the start's. Each is this route's own local minimum, with the reactants or the products side by side, and their lowest form can lie well under it. Atoms keep their numbers in the clean stack, but for added ones and the site's own H, which follow those, and z runs across the layers. Each near atom is given in one periodic image, so a bond may cross the cell's edge. An IAO charge is an atom's charge in our DFT code's intrinsic atomic orbitals. This thin cell's gap is wider than the bulk's, so it can hold a carrier on atoms that it would leave in a thick layer.", "bonds_in_HSE06": {"broken": ["Ga19–H276", "Al177–O257", "O210–Si269", "Al231–O239"], "formed": ["O198–Al246", "O210–H276"]}, "barrier_eV": {"HSE06": 2.12, "HISS": 2.39, "r²SCAN": 2.1}, "reverse_barrier_eV": {"HSE06": 0.48, "HISS": 0.57, "r²SCAN": 0.37}, "reaction_energy_eV": {"HSE06": 1.64, "HISS": 1.81, "r²SCAN": 1.74}, "agreement_of_the_functionals": {"spread_of_the_barrier": "0.29 eV, or 14% of HSE06's barrier", "all_give_the_reaction_energy_one_sign": true}, "paths": {"HSE06": {"distance_along_it_angstrom": [0.0, 0.95, 1.65, 2.37, 3.23, 3.99, 4.94], "uncorrected_energy_eV": [0.0, -0.01, 0.61, 2.12, 1.77, 1.73, 1.61], "lengths_angstrom": {"Ga19–H276": [1.77, 1.77, 2.17, 2.58, 3.1, 3.25, 3.55], "Al177–O257": [2.08, 2.08, 2.06, 2.08, 2.15, 2.85, 3.43], "O198–Al246": [2.88, 2.11, 2.11, 2.11, 2.1, 2.09, 2.08], "O210–Si269": [1.71, 1.71, 1.71, 1.79, 1.99, 2.06, 2.4], "O210–H276": [2.85, 2.85, 2.16, 1.28, 0.99, 0.98, 0.97], "Al231–O239": [2.0, 2.01, 1.99, 1.99, 2.21, 2.25, 2.44], "Si269–H276": [2.87, 2.88, 2.51, 2.16, 2.12, 2.15, 2.19]}}, "r²SCAN": {"distance_along_it_angstrom": [0.0, 0.84, 1.45, 2.33, 3.13, 4.03, 4.84], "uncorrected_energy_eV": [0.0, -0.01, 0.39, 2.11, 1.86, 1.78, 1.71], "lengths_angstrom": {"Ga19–H276": [1.76, 1.77, 2.08, 2.62, 3.12, 3.27, 3.54], "Al177–O257": [2.08, 2.08, 2.07, 2.08, 2.22, 3.08, 3.44], "O198–Al246": [2.89, 2.18, 2.12, 2.11, 2.09, 2.09, 2.08], "O210–Si269": [1.71, 1.71, 1.71, 1.79, 1.96, 2.0, 2.35], "O210–H276": [2.86, 2.87, 2.32, 1.27, 1.0, 0.99, 0.97], "Al231–O239": [2.0, 2.0, 1.99, 1.99, 2.14, 2.13, 2.35], "Si269–H276": [2.87, 2.89, 2.6, 2.17, 2.13, 2.16, 2.2]}}}, "hydrogen's_vibrations_in_r²SCAN": {"moving_atoms_with_all_others_held": ["H276"], "harmonic_modes_per_cm": {"start": [692, 813, 1150], "top": ["1179i", 889, 1328], "end": [673, 1111, 3464]}, "zero_point_energy_to_add_eV": {"barrier": {"H": -0.027, "D": -0.019}, "reverse_barrier": {"H": -0.188, "D": -0.133}, "reaction_energy": {"H": 0.161, "D": 0.114}}}, "rates": {"about": "Estimates as (kT/h) exp(−barrier/kT), with any zero-point term above, and with no entropy or tunnelling. They are for atoms that already lie as at that end, so the supply of a reactant isn't in them. A barrier under 0.15 eV has none, nor has a path with no top between its ends, or an end that is held or that lies over a dip. The isotope ratio is from the harmonic partition functions of the modes above. An error of 0.1 eV is a factor of 18 at 125 °C, and of 6 at 400 °C.", "forward at 125 °C": {"log10_per_second": {"HSE06": -13.6, "HISS": -17.0, "r²SCAN": -13.3}, "spread_in_decades": 3.7, "rate_over_that_with_D_for_every_moving_H": 1.4}, "forward at 400 °C": {"log10_per_second": {"HSE06": -2.5, "HISS": -4.5, "r²SCAN": -2.4}, "spread_in_decades": 2.1, "rate_over_that_with_D_for_every_moving_H": 1.4}, "reverse at 125 °C": {"log10_per_second": {"HSE06": 9.2, "HISS": 8.1, "r²SCAN": 10.6}, "spread_in_decades": 2.5, "rate_over_that_with_D_for_every_moving_H": 5.2}, "reverse at 400 °C": {"log10_per_second": {"HSE06": 11.0, "HISS": 10.3, "r²SCAN": 11.8}, "spread_in_decades": 1.5, "rate_over_that_with_D_for_every_moving_H": 2.8}}, "electrons_in_HSE06": {"gap of GaN, eV": 3.21, "start": {"iao_charges": {"H276": -0.16, "Si269": 1.75, "Ga19": 0.78, "Ga18": 0.85, "Ga22": 0.85, "O210": -0.89}, "localised orbitals over the valence edge of GaN": [{"eV": 3.37, "spin": "both", "filling": 0.0, "largest_shares": {"Ga18": 0.13, "H276": 0.12, "Ga19": 0.06, "N33": 0.03}}]}, "top": {"iao_charges": {"H276": 0.21, "Si269": 1.75, "Ga19": 0.65, "Ga18": 0.68, "Ga22": 0.74, "O210": -0.78}, "localised orbitals over the valence edge of GaN": [{"eV": -0.64, "spin": "both", "filling": 1.0, "largest_shares": {"H276": 0.14, "Ga19": 0.07, "O210": 0.07, "Ga18": 0.04}}, {"eV": 3.13, "spin": "both", "filling": 0.0, "largest_shares": {"Ga19": 0.17, "H276": 0.12, "Ga18": 0.1, "Ga22": 0.06}}]}, "end": {"iao_charges": {"H276": 0.37, "Si269": 1.77, "Ga19": 0.58, "Ga18": 0.66, "Ga22": 0.66, "O210": -0.76}, "localised orbitals over the valence edge of GaN": [{"eV": -0.36, "spin": "both", "filling": 1.0, "largest_shares": {"Ga19": 0.17, "Ga22": 0.11, "Ga18": 0.1, "N34": 0.06}}, {"eV": 3.29, "spin": "both", "filling": 0.0, "largest_shares": {"Ga18": 0.17, "Ga19": 0.11, "Ga22": 0.07, "N5": 0.04}}]}}, "ends_in_HSE06": {"start": [{"atom": "H276", "bonds_angstrom": {"Ga19": 1.771}}, {"atom": "Si269", "bonds_angstrom": {"O180": 1.555, "O273": 1.696, "O210": 1.708, "O204": 1.763, "O239": 1.918}}, {"atom": "Ga19", "bonds_angstrom": {"H276": 1.771, "N34": 1.879, "N14": 1.917, "N5": 1.934}, "bond_angles_degrees": [103.0, 108.5, 109.3, 111.6, 111.6, 112.8]}, {"atom": "Ga18", "bonds_angstrom": {"N13": 1.873, "N33": 1.878, "N3": 1.884}, "bond_angles_degrees": [111.6, 112.2, 119.6]}, {"atom": "Ga22", "bonds_angstrom": {"N8": 1.865, "N9": 1.893, "N37": 1.924}, "bond_angles_degrees": [114.3, 115.1, 115.2]}, {"atom": "O210", "bonds_angstrom": {"Si269": 1.708, "Al229": 1.74, "Al231": 1.838}, "bond_angles_degrees": [100.8, 112.6, 145.6]}], "end": [{"atom": "H276", "bonds_angstrom": {"O210": 0.967}}, {"atom": "Si269", "bonds_angstrom": {"O180": 1.534, "O204": 1.668, "O273": 1.675, "O239": 1.711}, "bond_angles_degrees": [90.7, 103.9, 107.8, 111.7, 114.3, 128.3]}, {"atom": "Ga19", "bonds_angstrom": {"N34": 1.916, "N14": 1.981, "N5": 2.024}, "bond_angles_degrees": [100.9, 105.0, 107.2]}, {"atom": "Ga18", "bonds_angstrom": {"N33": 1.902, "N13": 1.929, "N3": 1.935}, "bond_angles_degrees": [103.7, 109.3, 116.7]}, {"atom": "Ga22", "bonds_angstrom": {"N8": 1.916, "N37": 1.951, "N9": 1.957}, "bond_angles_degrees": [105.9, 110.7, 111.9]}, {"atom": "O210", "bonds_angstrom": {"H276": 0.967, "Al229": 1.81, "Al231": 1.933}, "bond_angles_degrees": [95.8, 101.2, 115.5]}]}, "near_atoms_in_HSE06_angstrom": {"start": {"H276": [-0.02, 0.76, 0.98], "O210": [-0.07, -0.81, -1.39], "Ga18": [-0.39, -1.28, 1.41], "Si269": [0.05, 0.82, -1.88], "O273": [1.67, 0.84, -1.37], "O239": [-1.82, 0.57, -1.56], "Ga19": [-1.23, 1.98, 1.42], "Al229": [0.8, -2.29, -1.09], "Ga22": [2.08, 1.19, 1.29], "N13": [-2.04, -1.58, 0.57], "Al231": [-1.8, -1.43, -1.41], "N3": [0.94, -2.43, 0.75], "O204": [0.08, 2.55, -1.55], "N8": [3.2, -0.14, 0.62], "N14": [-2.94, 1.45, 0.73], "O237": [-0.67, -3.17, -1.62], "O257": [2.46, -2.08, -1.48], "Si262": [-2.95, 1.61, -1.01], "O180": [0.02, 0.77, -3.44], "N33": [-0.32, -1.11, 3.28], "Al177": [3.28, -0.17, -1.46], "N5": [-0.78, 3.72, 0.69], "Al220": [2.51, 2.45, -1.47], "N37": [1.88, 1.18, 3.2], "N34": [-1.2, 1.95, 3.3], "Ga49": [0.14, 0.68, 3.91], "Si221": [-0.96, 3.7, -1.06], "O256": [-2.38, -1.66, -3.51], "Al176": [0.31, 1.48, -4.94], "Al246": [-2.12, 0.97, -6.61], "O198": [-3.14, 3.0, -8.38]}, "top, those over 0.1 Å from the start": {"H276": [0.0, 0.0, 0.0], "O210": [-0.03, -0.64, -1.11], "Ga18": [-0.39, -1.18, 1.48], "Si269": [0.06, 0.94, -1.95], "O273": [1.67, 0.93, -1.46], "Ga19": [-1.15, 1.87, 1.35], "Ga22": [1.96, 1.17, 1.25], "O204": [0.01, 2.61, -1.68], "O237": [-0.7, -3.03, -1.59], "O180": [0.0, 0.65, -3.47], "Al246": [-2.17, 1.11, -6.73], "O198": [-3.01, 2.55, -8.04]}, "end, those over 0.1 Å from the start": {"H276": [0.4, -0.54, -0.85], "O210": [0.07, -1.11, -1.56], "Ga18": [-0.35, -1.09, 1.4], "Si269": [0.02, 1.25, -2.05], "O273": [1.54, 0.94, -1.42], "O239": [-1.51, 0.76, -1.44], "Ga19": [-1.03, 1.82, 1.39], "Al229": [0.78, -2.7, -1.09], "Ga22": [1.82, 1.16, 1.28], "Al231": [-1.77, -1.66, -1.41], "O204": [0.2, 2.88, -1.74], "N8": [3.09, -0.1, 0.58], "O237": [-0.84, -3.28, -1.62], "O257": [2.32, -3.31, -1.48], "Si262": [-2.83, 1.67, -0.96], "O180": [-0.06, 0.9, -3.54], "Al177": [3.24, 0.0, -1.44], "Al220": [2.49, 2.57, -1.42], "Si221": [-0.93, 3.83, -1.03], "Al176": [0.24, 1.56, -5.08], "Al246": [-2.17, 1.14, -6.75], "O198": [-3.0, 2.54, -8.03]}}, "other_routes_in_r²SCAN": ["Its end relaxed to the start's bonds, or most of the way.", "Its end relaxed to the start's bonds, or most of the way.", "Its end relaxed to the start's bonds, or most of the way."], "run_times": ["r²SCAN relaxation in our DFT code (275 atoms): 123 s on 16 vCPUs (AMD EPYC).", "r²SCAN single point with a search for lower states in our DFT code, 4 runs (275 atoms): 134 to 228 s each on 16 vCPUs (AMD EPYC).", "sketches of the reaction's routes from a model of springs: 5 s on 2 vCPUs (AMD EPYC).", "searches for saddles and their ends with a learned potential, and not DFT (275 atoms): 63 s on one shared H100.", "r²SCAN single point in our DFT code, 4 runs (275 atoms): 66 to 129 s each on 16 vCPUs (AMD EPYC, Intel Xeon).", "r²SCAN relaxation of a reaction's end in our DFT code, 8 runs (275 atoms): 132 to 542 s each on 16 vCPUs (AMD EPYC, Intel Xeon).", "r²SCAN elastic band in our DFT code (275 atoms): 1,345 s on 16 vCPUs (Intel Xeon).", "HSE06 relaxation in our DFT code (275 atoms): 426 s on 16 vCPUs (AMD EPYC).", "HSE06 single point with a search for lower states in our DFT code (275 atoms): 43 s on one H200.", "HSE06 relaxation of a reaction's end in our DFT code, 2 runs (275 atoms): 468 to 552 s each on 16 vCPUs (Intel Xeon 6975P-C).", "HSE06 elastic band in our DFT code (275 atoms): 2,084 s on 32 vCPUs (AMD EPYC).", "HSE06 single point with a search for lower states in our DFT code, 3 runs (275 atoms): 802 to 1,149 s each on 32 vCPUs (AMD EPYC, AMD EPYC 9755).", "HISS single point with a search for lower states in our DFT code, 3 runs (275 atoms): 815 to 1,642 s each on 32 vCPUs (AMD EPYC, Intel Xeon).", "HISS single point with a search for lower states in our DFT code (275 atoms): 75 s on one H100.", "r²SCAN displacements of hydrogen in our DFT code, 3 runs (275 atoms): 196 to 442 s each on 16 vCPUs (AMD EPYC, Intel Xeon)."]}